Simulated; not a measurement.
{"property": "XPS core-level shifts at a defect", "host": "anatase TiO₂", "formula": "TiO2", "space_group": "I4_1/amd", "defect": "F on a site of O next to Y on a site of Ti", "symbol": "F_O–Y_Ti(0)", "charge": 0, "series": ["Core-level shifts of F in anatase TiO₂", "Core-level shifts of Y in anatase TiO₂", "Core-level shifts of the host's atoms around a guest on a site of O next to Y on a site of Ti in anatase TiO₂"], "method": "Every value is calculated by DFT, and not measured, in the plane-wave PAW program VASP 6.6.1. The cell has 162 sites, on a lattice from r²SCAN in our DFT code, with one mean-value k-point, a cutoff of 410 eV and the PAW files F, O, Ti_sv and Y_sv. The start is the lowest state of this charge in an earlier search of many sites, shapes and spins, in r²SCAN and HSE06. Its relaxation is in the meta-GGA r²SCAN, as a closed shell. That state's bonds, charges and core levels are used to choose at most three atoms, within 5.5 Å of the defect. On that structure, r²SCAN, the screened hybrid HSE06 and the GGA PBEsol give each one's binding energy as the difference of two total energies (ΔSCF), without and with a whole core hole. Its electron leaves the cell, the valence electrons relax, and the atoms and the other core electrons are held. The hole has no spin, and there is no spin–orbit coupling. Such an energy holds a constant of the PAW file, so only its shift is given, from a reference in the same supercell. Our own code aligns each cell with the perfect one by its far atoms' core levels, and takes out the potential of a charged defect's images, as Kumagai and Oba's point charges (Phys. Rev. B 89, 195205) in the crystal's calculated static permittivity. Bader charges are from critic2, with the smooth valence density summed in the whole density's basins, so they can differ from all-electron ones. The warm-ups start from neutral atoms' density, which in a charged cell draws a harmless warning from VASP's mixer (BRMIX).", "definitions": "A positive shift is to a higher binding energy. It's that between two peaks of one sample, with one Fermi level, in the limit of few defects. A defect that moves the Fermi level also moves all the peaks together, which isn't counted. A charged defect's own potential is counted, with no screening by free carriers or by a nearby defect of the other sign. The initial-state part is from the Kohn–Sham core level in the ground state, and the screening part is the rest, which is negative where the electrons screen the hole better than at the reference. The final state is the one that an SCF with a closed shell reached, and there are no satellites, widths or intensities. Few atoms lie beside a dilute defect, so a shift doesn't show that its peak could be seen. A small v is a vacancy.", "lab_check": "This method missed its lab check, whose mark was a mean miss of 25%. On 36 shifts of a host's atom with one or two known bonds changed, r²SCAN's mean miss was 0.63 eV, or 56% of the measured shifts' mean size (59% in HSE06 and 52% in PBEsol). Of the 34 that were measured at 0.3 eV or more, it gave 33 the right sign and 1 almost no shift, but it gave the smaller shift of Si–H in silicon the wrong sign. All are lines of O, C, Si, Ge or As, so no metal's line was checked, and none was measured at a lone defect in a bulk crystal. They are of the same bond at a surface, at an interface or in a film, where its strain, screening and charge differ. Our shift was too large in 13 of the 14 where our defect was charged (mostly O–H), and too small in 15 of the 22 where it was neutral. On 6 shifts between two forms of a guest, mostly in heavily doped or implanted samples, r²SCAN's mean miss was 2.55 eV (89%), with every sign right. Most of that miss is from two shifts in SiO₂ between forms of opposite charge, which it made about 2.5 times too large.", "known_error": "In our tests in r²SCAN, a cell about twice as large moved 35 shifts at 16 charged defects by a mean 0.02 eV (1.5% of their mean size) and at most 0.08, and 12 shifts at 6 neutral ones by a mean 0.04 eV (6%) and at most 0.15, at a deep defect in silicon. A cutoff of 600 eV with harder PAW files for the light elements moved 20 shifts by a mean 0.01 eV (0.7%). Like atoms' core levels in the perfect cells differ by up to 0.04 eV, and mostly by under 0.01, so a shift of under 0.1 eV means little. Searching 61 defects again, with three times the random moves, found a lower state at 7 of their 183 stable charges (4%).", "lines": [{"line": "F 1s", "atom": "F1", "which": "the defect's own F", "neighbours_in_r²SCAN": "2 Ti at 2.15 to 2.17 Å, 1 Y at 2.25 Å and 6 O at 2.67 to 2.73 Å", "Bader_charge_in_r²SCAN_e": -0.8, "against": "the line of F_O(+1) in the same crystal", "shift_eV": {"r²SCAN": -0.37, "HSE06": -0.42, "PBEsol": -0.32}, "agreement_between_methods": "The three methods agree on the sign. They span 0.10 eV, or 27% of their mean size.", "parts_in_r²SCAN_eV": {"initial_state": -0.47, "screening": 0.1}, "alignment_and_images_included_in_r²SCAN_eV": -0.05, "reference_sites_in_r²SCAN": [{"neighbours": "3 Ti at 2.06 to 2.20 Å and 2 O at 2.46 Å", "Bader_charge_e": -0.77}]}, {"line": "Y 3d", "atom": "Y2", "which": "the defect's own Y", "neighbours_in_r²SCAN": "5 O at 2.12 to 2.23 Å and 1 F at 2.25 Å", "Bader_charge_in_r²SCAN_e": 2.25, "against": "the line of Y_Ti(-1) in the same crystal", "shift_eV": {"r²SCAN": 0.5, "HSE06": 0.53, "PBEsol": 0.46}, "agreement_between_methods": "The three methods agree on the sign. They span 0.07 eV, or 14% of their mean size.", "parts_in_r²SCAN_eV": {"initial_state": 0.44, "screening": 0.06}, "alignment_and_images_included_in_r²SCAN_eV": 0.07, "reference_sites_in_r²SCAN": [{"neighbours": "6 O at 2.12 to 2.24 Å", "Bader_charge_e": 2.21}]}, {"line": "O 1s", "atom": "O9", "which": "the O whose bonds the defect changes most, or one of several such, which is on or near a site of its own, 2.2 Å from the nearest part of the defect", "neighbours_in_r²SCAN": "2 Ti at 1.91 to 1.92 Å and 1 Y at 2.23 Å", "Bader_charge_in_r²SCAN_e": -1.2, "against": "the line of O in the perfect crystal", "shift_eV": {"r²SCAN": -0.26, "HSE06": -0.3, "PBEsol": -0.22}, "agreement_between_methods": "The three methods agree on the sign. They span 0.08 eV, or 31% of their mean size.", "parts_in_r²SCAN_eV": {"initial_state": -0.31, "screening": 0.05}, "alignment_and_images_included_in_r²SCAN_eV": 0.01, "reference_sites_in_r²SCAN": [{"neighbours": "3 Ti at 1.93 to 1.99 Å", "Bader_charge_e": -1.16}]}], "structure_in_r²SCAN": {"shape": "One F lies 0.31 Å from a 3-fold site of O, with 2 Ti at 2.15 to 2.17 Å, 1 Y at 2.25 Å and 6 O at 2.67 to 2.73 Å. One Y lies on a 6-fold site of Ti, with 5 O at 2.12 to 2.23 Å and 1 F at 2.25 Å. Those two atoms are 2.25 Å apart.", "largest_force_eV_per_Å": 0.03, "triplet_above_the_closed_shell_at_this_structure_and_k_point_eV": 2.89, "nearest_and_most_shifted_atoms": {"columns": "atom, x, y and z (Å from the defect's middle), Bader charge (e), and initial-state shift (eV; F 1s, O 1s, Ti 2p and Y 3d) from its own site in the perfect crystal, or for one of the defect's own atoms from its reference", "rows": ["F1 0.001 -0.004 -1.122 -0.80 -0.47", "Y2 -0.001 0.004 1.123 +2.25 +0.44", "O3 2.033 -0.007 1.708 -1.20 -0.27", "O4 -2.038 -0.013 1.703 -1.20 -0.25", "O5 0.008 -2.059 0.576 -1.20 -0.14", "O6 0.003 2.069 0.578 -1.20 -0.13", "Ti7 -0.002 -2.147 -1.326 +2.31 -0.20", "Ti8 0.000 2.158 -1.322 +2.30 -0.23", "O9 0.001 0.001 3.356 -1.20 -0.31", "O10 1.875 1.899 -1.645 -1.17 +0.02", "O11 -1.876 1.905 -1.636 -1.17 +0.02", "O12 -1.881 -1.910 -1.648 -1.17 +0.05", "O13 1.881 -1.917 -1.650 -1.17 +0.05", "O14 -0.001 1.942 -3.278 -1.17 -0.01", "O15 0.001 -1.968 -3.285 -1.17 +0.00", "Ti16 -1.904 0.007 3.619 +2.32 -0.14", "O17 0.007 3.923 -0.946 -1.14 +0.17", "O18 3.842 -0.001 3.245 -1.16 -0.20", "O19 -3.851 -0.005 3.246 -1.16 -0.17"]}, "references": {"F_O(+1)": "One F lies on a 3-fold site of O, with 3 Ti at 2.06 to 2.20 Å and 2 O at 2.46 Å.", "Y_Ti(-1)": "One Y lies on a 6-fold site of Ti, with 6 O at 2.12 to 2.24 Å."}, "primitive_cell_Å": ["-3.7775 0.0000 0.0000", "0.0000 -3.7775 0.0000", "1.8888 1.8888 4.7904"], "supercell_matrix": [[2, -1, 2], [1, -2, -2], [4, 1, 1]], "nearest_image_Å": 12.8}, "run_times": ["r²SCAN relaxation in VASP, with core levels and a triplet's single point, 3 runs (162 atoms): 660 to 797 s each on 16 vCPUs (AMD EPYC, Intel Xeon).", "r²SCAN relaxation of the perfect cell in VASP, with core levels and Bader charges (162 atoms): 393 s on 16 vCPUs (AMD EPYC).", "r²SCAN single point in VASP, and its Bader charges in critic2, 4 runs (162 atoms): 233 to 432 s each on 16 vCPUs (AMD EPYC, Intel Xeon).", "r²SCAN single points without a core hole and with each, in VASP, from a semilocal warm-up, 4 runs (162 atoms): 442 to 1,114 s each on 16 vCPUs (AMD EPYC).", "HSE06 single point without a core hole, in VASP, from a semilocal warm-up, 4 runs (162 atoms): 1,443 to 3,287 s each on 16 vCPUs (AMD EPYC, Intel Xeon).", "HSE06 single point with a core hole, in VASP, from a semilocal warm-up, 6 runs (162 atoms): 1,610 to 3,027 s each on 16 vCPUs (AMD EPYC, Intel Xeon).", "PBEsol single points without a core hole and with each, in VASP, from a semilocal warm-up, 4 runs (162 atoms): 367 to 1,138 s each on 16 vCPUs (AMD EPYC, Intel Xeon).", "PBEsol single point without a core hole, in VASP, from a semilocal warm-up (162 atoms): 159 s on 16 vCPUs (AMD EPYC)."]}